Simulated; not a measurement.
{"formula": "C16H16N6", "space_group": "P2_1/c", "property": "spin–orbit splittings at the band edges", "method": {"name": "r²SCAN with spin–orbit coupling", "program": "dft", "known_error": "In our tests on 11 semiconductors with no atom heavier than tellurium, r²SCAN's split-off energies were typically 5% under the measured ones (in Carrier and Wei, arXiv:cond-mat/0403409), while its gaps are usually too narrow, and its spin splittings have had only one test against measurement (Sakano et al., arXiv:1205.3005)."}, "notes": ["The bands, and so the gap, were made self-consistent with spin–orbit coupling, with no atom moved.", "The crystal has an inversion, which with time reversal keeps every level twofold, so no band's spins are split.", "Coordinates of k are in the reciprocal axes of the conventional cell."], "caution": "The crystal's structure or ground state is in some doubt; see the notes after the results.", "structure": {"cell": {"a": 10.312, "b": 4.114, "c": 15.417, "beta": 96.97}, "sites": [["C", "4e", 0.0496, 0.0906, 0.3453], ["C", "4e", 0.0499, 0.6007, 0.0194], ["C", "4e", 0.0529, 0.7026, 0.1068], ["C", "4e", 0.1474, 0.6034, 0.8833], ["C", "4e", 0.1514, 0.7064, 0.9726], ["C", "4e", 0.2393, 0.5116, 0.5931], ["C", "4e", 0.3358, 0.2071, 0.7207], ["C", "4e", 0.4442, 0.2153, 0.5864], ["H", "4e", 0.047, 0.1606, 0.2773], ["H", "4e", 0.2234, 0.6885, 0.846], ["H", "4e", 0.2374, 0.1677, 0.737], ["H", "4e", 0.3832, 0.1104, 0.2659], ["H", "4e", 0.4202, 0.2494, 0.5165], ["H", "4e", 0.3903, -0.02, 0.7301], ["H", "4e", 0.4679, -0.0401, 0.5994], ["H", "4e", 0.4691, 0.6376, 0.3916], ["N", "4e", 0.1479, 0.604, 0.644], ["N", "4e", 0.2466, 0.6011, 0.5096], ["N", "4e", 0.3329, 0.197, 0.1302]], "relaxed_in": "r²SCAN+rVV10", "starting_structure": "a measured one from the Crystallography Open Database"}, "values": {"r²SCAN_gap_without_the_coupling_eV": 0.89, "r²SCAN_gap_with_the_coupling_eV": 0.89, "valence_top_at": "zone-boundary point k = (0.5, 0.5, −0.5)", "conduction_bottom_at": "zone-boundary point k = (0.5, 0, 0)", "valence_spin_splitting_meV": 0, "valence_spin_splitting_coefficient_α_eV_Å": 0, "conduction_spin_splitting_meV": 0, "conduction_spin_splitting_coefficient_α_eV_Å": 0}, "ground_state": {"method": "r²SCAN+rVV10", "program": "dft", "energy_above_hull_meV_per_atom": 168, "magnetic_order": "none"}, "notes_on_the_results": {"notes": ["Without the coupling, neither edge is a threefold level that lies clear of the other bands, so no split-off energy is given.", "The remaining notes are on the crystal's structure and ground state.", "In our tests on crystals of molecules, so narrow a gap in r²SCAN+rVV10 was typically 25 to 40% narrower than HSE06's, which may itself be too narrow."]}, "run_times": {"this_property": ["r²SCAN single point, 2 runs (76 atoms): 13 s (16 k-points) and 17 s (60 k-points) on 16 vCPUs (Intel Xeon).", "r²SCAN single point with band energies, 2 runs (76 atoms, 36 k-points): 16 s (bands at 83 k-points) and 32 s (bands at 26 k-points) on 16 vCPUs.", "r²SCAN+SOC single point with band energies (76 atoms, 30 k-points, with a search for the band edges over many further k-points): 23 s on 16 vCPUs (AMD EPYC).", "Together these used 27 vCPU-minutes."]}}